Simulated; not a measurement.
{"formula": "MgSiP2", "space_group": "Pna2_1", "property": "second-order optical susceptibility", "method": {"name": "r²SCAN perturbation theory to third order, for the electrons at low frequency with the ions held", "program": "The DFT code, with our own scripts for the figures over directions", "known_error": "In our tests on 17 crystals with gaps over 1.5 eV in r²SCAN, a main entry was typically 15% from the one measured with infrared light and at worst 3 times it, in NaNO₂, and small entries were far rougher."}, "notes": ["The response has local fields but no excitons, and keeps r²SCAN's own gap, which is about 2.1 eV on its k-mesh, though a mesh can miss the band edges.", "d is half of χ⁽²⁾, in Voigt's notation with x, y and z along a, b and c. Symmetry, and Kleinman's at low frequency, gives the entries that aren't listed, and all change sign in the inverted crystal.", "A powder's d is Kurtz and Perry's root mean square over orientations, which ignores phase matching. The largest d is a size, without its sign.", "The remaining notes are on the crystal's structure and ground state.", "The gap in r²SCAN is typically 20 to 30% too narrow, by our tests."], "structure": {"cell": {"a": 6.574, "b": 8.04, "c": 6.349}, "sites": [["Mg", "4a", 0.0881, 0.1205, 0], ["Si", "4a", 0.0694, 0.626, 0.0038], ["P", "4a", 0.0524, 0.6072, 0.3593], ["P", "4a", 0.1029, 0.1458, 0.3997]], "relaxed_in": "r²SCAN", "starting_structure": "a calculated one from the Alexandria database"}, "values": {"powder_d_pm_per_V": 20.2, "largest_d_with_pump_and_harmonic_polarised_alike_pm_per_V": 31.3, "light_polarised_for_that_d": "along c", "d_pm_per_V": {"d33": 31.3, "d32": -20.2, "d31": -20.0}, "refractive_indices_for_light_polarised": {"along a": 2.789, "along b": 2.734, "along c": 2.792}, "miller_ratio_pm_per_V": 0.068}, "ground_state": {"method": "r²SCAN", "program": "dft", "energy_above_hull_meV_per_atom": 0, "magnetic_order": "none"}, "notes_on_the_results": {"notes": ["Miller's ratio is the powder's d over the cube of the mean linear susceptibility. The run bounds its own numerical error at 0.03 pm/V in an entry of d."]}, "run_times": {"this_property": ["r²SCAN DFPT Raman tensors and χ⁽²⁾ with their ground state (16 atoms, 48 k-points, 180-point k-mesh for the density and further k-points of its own for the field's response): 2.0 min on 16 vCPUs (AMD EPYC)."]}}